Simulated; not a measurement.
{"formula": "BiSI", "space_group": "Pnma", "property": "relaxed structure and ground state", "method": {"name": "PBE0", "program": "dft", "in_general": "The crystal is relaxed with density functional theory in a plane-wave PAW code, using PBE0, a hybrid functional with a quarter of exact exchange, with spin. DFT starts from a learned potential's guess (PET-MAD or PET-OMat) where that lies near the starting structure, and from the starting structure too where the guess goes far. A few collinear magnetic orders are tried wherever a moment survives, and the relaxation keeps the starting symmetry unless such an order lowers it. All this is at 0 K, for perfectly ordered crystals, without zero-point energy, spin–orbit coupling, a Hubbard U or long-range dispersion forces. Here r²SCAN relaxes each crystal first and searches its magnetic orders. PBE0 then relaxes it again on a coarser k-mesh, and its energy is corrected to the usual mesh by the change that r²SCAN shows between the two. In HSE06, where we tested it, that leaves an error of about 2 meV per atom in an insulator, and up to 20 in a metal. Where both functionals give a crystal no moments and a gap of over 0.15 eV, and r²SCAN shows that the coarser mesh displaces its structure, that is corrected in the same way.", "caveats": ["Spin–orbit coupling, which is left out, may narrow this gap. In our tests on 266 insulators with bismuth, pooled over methods from PBE and r²SCAN to hybrids and G₀W₀, it took 0.45 eV off the gap in the median, and up to 1.7."]}, "structure": {"cell": {"a": 8.797, "b": 4.175, "c": 10.96}, "sites": [["Bi", "4c", 0.1113, 0.25, 0.1233], ["S", "4c", 0.3407, 0.25, 0.4646], ["I", "4c", 0.5256, 0.25, 0.8145]], "relaxed_in": "PBE0", "starting_structure": "a measured one from the Crystallography Open Database", "before_relaxation": {"space_group": "Pnma", "cell": {"a": 8.46, "b": 4.14, "c": 10.15}, "sites": [["Bi", "4c", 0.13, 0.25, 0.127], ["S", "4c", 0.325, 0.25, 0.46], ["I", "4c", 0.48, 0.25, 0.82]]}}, "values": {"volume_Å3_per_atom": 33.54, "density_g_per_cm3": 6.07, "formation_energy_eV_per_atom": -0.445, "band_gap_eV": 3.23, "least_direct_gap_eV": 3.32, "magnetic_order": "none"}, "measured": ["Measured at an unlisted temperature: a = 8.460 Å, b = 4.140 Å and c = 10.150 Å (Dönges, Zeitschrift für anorganische und allgemeine Chemie 263, 112, 1950; COD 1535800). The relaxed volume is 13.2% larger. In the measured cell, the relaxed fractional coordinates put every atom within 0.39 Å of its measured place."], "notes_on_the_results": {"notes": ["Relaxed BiSI: space group Pnma, 12 atoms in the primitive cell, 33.54 Å³ per atom, 6.07 g/cm³", "Neighbours: Bi has 3 S (1 at 2.57 and 2 at 2.75 Å) and 2 I at 3.19 Å. S has 3 Bi (1 at 2.57 and 2 at 2.75 Å). I has 2 Bi at 3.19 Å (82° apart). The shortest Bi–Bi distance is 3.94 Å.", "The strongest bonds, judged by their lengths, form chains, and the shortest contact between those is S–I at 3.68 Å.", "DFT ends in this structure both from the starting structure and from a learned potential's guess.", "Formation energy: −0.445 eV per atom, from rhombohedral Bi (space group R-3m), orthorhombic S₈ (space group Fddd) and solid I₂ (space group Cmce).", "Magnetism: no moments.", "r²SCAN had relaxed the crystal to 32.75 Å³ per atom.", "Band gap (PBE0): 3.23 eV, indirect, from a point near k = (0.48, 0.13, 0) to a point near k = (0.22, 0, 0.37). The least direct gap is 3.32 eV, at a point near k = (0.22, 0, 0.33). Spin–orbit coupling, which is left out, may narrow this gap. In our tests on 266 insulators with bismuth, pooled over methods from PBE and r²SCAN to hybrids and G₀W₀, it took 0.45 eV off the gap in the median, and up to 1.7. On this structure r²SCAN's gap is 2.23 eV, and its least direct gap is 2.26 eV. Here k is in the reciprocal axes of the conventional cell."]}, "run_times": {"this_calculation": ["r²SCAN single point, 4 runs (12 atoms): from 11 s (20 k-points) to 21 s (108 k-points) on 4 vCPUs (Intel Xeon), summing to 70 s.", "r²SCAN relaxation, 3 runs (12 atoms): from 15 s (16 k-points, 6 steps) to 53 s (36 k-points, 9 steps) on 4 vCPUs (Intel Xeon), summing to 87 s.", "r²SCAN relaxation (12 atoms, 108 k-points, 2 steps): 17 s on 16 vCPUs (Intel Xeon).", "PBE0 relaxation (12 atoms, 20 k-points, 8 steps): 70 s on 16 vCPUs (AMD EPYC).", "r²SCAN single point with band energies (12 atoms, 36 k-points, bands at 54 k-points): 5 s on 16 vCPUs (AMD EPYC).", "r²SCAN single point with band energies, 4 runs (12 atoms, 36 k-points): from 14 s (bands at 7 k-points) to 21 s (bands at 35 k-points) on 4 vCPUs (Intel Xeon), summing to 65 s.", "PBE0 single point with band energies (12 atoms, 32 k-points, bands at 5 k-points): 42 s on 16 vCPUs (AMD EPYC).", "Together these used 51 vCPU-minutes."]}}